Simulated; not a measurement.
{"formula": "Rh3Te2", "space_group": "Cmcm", "property": "surface energy and work function", "of": {"face": "(1 1 0)", "termination": "half a plane of Te, with Te at 0.90 Å beneath it as cut"}, "method": {"name": "r²SCAN on a slab", "program": "dft", "known_error": "In our r²SCAN tests, work functions were 0.2 eV too low on average and up to 0.7 (37 faces of 16 crystals), and five elements' mean surface energies within 21% of measurement; compounds' are untested."}, "notes": ["The surface stress is rough: in our test on one face of a metal, it went from 0.8 to 1.9 N/m with the mesh and the thickness.", "The cut leaves half of one plane on each side, and a face that ends in a whole plane can have very different values.", "The cut breaks 23.6 Rh–Te (2.64 to 2.78 Å) and 3.9 Rh–Rh (3.05 Å) bonds per nm², for the two new faces together.", "The slab is bare and stoichiometric. A learned potential (PET-OMat) chose its cut and starting positions, from which r²SCAN relaxed it. A reconstruction may have been missed, and no other thickness was tried.", "The values leave out spin–orbit coupling.", "The remaining notes are on the crystal's structure and ground state.", "A real form can lie above another if it is made at high pressure or temperature. DFT can also misrank two forms, as r²SCAN puts rutile above anatase, and hcp Co above bcc."], "structure": {"cell": {"a": 3.705, "b": 12.541, "c": 7.763}, "sites": [["Rh", "4c", 0, 0.4635, 0.25], ["Rh", "8f", 0, 0.3391, 0.5599], ["Te", "4a", 0, 0, 0], ["Te", "4c", 0, 0.2535, 0.25]], "relaxed_in": "r²SCAN", "starting_structure": "a measured one from the Crystallography Open Database", "slab": {"atoms": 30, "thickness_A": 10.7, "surface_cell": {"a": 6.54, "b": 7.76, "gamma": 90.0}}}, "values": {"surface_energy_J_per_m2": 0.67, "work_function_eV": 4.67, "tensile_surface_stress_averaged_over_directions_N_per_m": 1.3, "outer_atoms_move_out_from_slab_middle_A": {"Te": -0.17}}, "ground_state": {"method": "r²SCAN", "program": "dft", "energy_above_hull_meV_per_atom": 36, "magnetic_order": "none"}, "notes_on_the_results": {"notes": ["The remaining notes are on the crystal's structure and ground state.", "Another structure of this formula, one from Alexandria in space group P2_1/m, lies 26 meV per atom below the crystal."]}, "run_times": {"this_property": ["The learned potential PET-OMat, first guess at the structure, which DFT may not use (10 atoms): 8 s on 4 vCPUs (Intel Xeon).", "The learned potential PET-OMat, screening and relaxations of candidate slabs, 3 runs (at most 112 atoms): from 35 s (1 face) to 8.1 min (13 faces) on 16 vCPUs (AMD EPYC), summing to 9.6 min.", "r²SCAN relaxation in a fixed cell (30 atoms, 30 k-points, cell with vacuum, 7 steps): 74 s on 16 vCPUs (AMD EPYC).", "r²SCAN single point (30 atoms, 63 k-points, cell with vacuum): 65 s on 16 vCPUs (AMD EPYC).", "r²SCAN single point, 2 runs (10 atoms): 90 s (1,197 k-points) and 5.6 min (1,225 k-points) on 4 vCPUs.", "r²SCAN relaxation in a fixed cell, 2 runs (cell with vacuum): 57 s (60 atoms, 15 k-points, 7 steps) and 75 s (40 atoms, 30 k-points, 4 steps) on 16 vCPUs (AMD EPYC).", "r²SCAN single point, 3 runs: from 41 s (20 atoms, 648 k-points) to 91 s (40 atoms, 72 k-points, cell with vacuum) on 16 vCPUs (AMD EPYC), summing to 3.2 min.", "Together these used 5.1 vCPU-hours.", "These runs were for 3 cuts of its faces together."]}}